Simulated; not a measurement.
{"formula": "Al2Si2O7", "space_group": "C2/c", "property": "point defect", "of": {"defect": "interstitial H"}, "method": {"name": "HSE06 supercell at one k-point, with the atoms held where r²SCAN left them after a search in PBEsol, and corrected for its size", "program": "VASP 6.6.1, with our DFT code for the band gap and the permittivities, and pydefect 0.10.1 for the correction", "known_error": "Hydrogen's levels were 0.09 eV from measured ones on average in eight semiconductors, though in wide gaps it came out deep where a shallow state is also seen."}, "notes": ["Charges from +1 to −1 were calculated, in a supercell of 88 atoms whose images lie 9.5 Å apart. There, at one mean-value k-point, away from Γ, VASP relaxed eleven defect structures with PBEsol, and then, with r²SCAN, the best at each charge that the defect held. A relaxation stops, often at its first step in the second functional, once it is predicted to gain under 4 meV more in the first or 8 meV in the second, and that gain is counted. One that runs out of steps may have up to 50 meV left. The size correction (after Kumagai and Oba) uses a static permittivity of 5.7 to 7.1 by axis.", "Only its likeliest places were calculated, so a lower one may have been missed. Only the nearest neighbours are listed, so longer bonds may be left out.", "The remaining notes are on the crystal's structure and ground state.", "The gap in r²SCAN is typically 20 to 30% too narrow, by our tests."], "caution": "Some of these results are doubtful; see the notes after them.", "structure": {"cell": {"a": 6.91, "b": 7.656, "c": 9.4, "beta": 111.5}, "sites": [["Al", "8f", 0.1753, 0.0743, 0.4782], ["Si", "8f", 0.2386, 0.2533, 0.7953], ["O", "4e", 0, 0.6817, 0.25], ["O", "8f", 0.1078, 0.0901, 0.1055], ["O", "8f", 0.2144, 0.4209, 0.106], ["O", "8f", 0.2192, 0.2685, 0.366]], "relaxed_in": "r²SCAN", "starting_structure": "a calculated one from the Materials Project"}, "values": {"host_band_gap_eV": 7.19, "stable_charges": [1, -1], "transition_levels": [{"charges": "+1/-1", "above_valence_band_eV": 5.03, "below_conduction_band_eV": 2.16}]}, "ground_state": {"method": "r²SCAN", "program": "our DFT code", "energy_above_hull_meV_per_atom": 8, "magnetic_order": "none"}, "notes_on_the_results": {"notes": ["VASP then ran HSE06 on three of the defect's structures and on the perfect cell, with the atoms held. Those are the states that were stable in r²SCAN or might become so, and the hybrid hasn't tested any other charge. The valence-band top is the perfect cell's highest level, moved by r²SCAN's step from its k-point to the true top, and the gap of 7.2 eV is HSE06's by our DFT code.", "As the Fermi level rises through the gap, the defect's charge goes from +1 to −1. (+1/−1) lies 5.03 eV above the valence-band top and 2.16 eV below the conduction-band bottom. It takes more than one electron at once (negative U), and there the charge 0 lies 0.79 eV higher.", "Counting from the valence-band top, the study from r²SCAN's energies, in the same gap, has (+1/−1) at 4.99 eV.", "At a charge of +1, it has 1 O at 1.02 Å. At a charge of −1, it has 1 Si at 1.49 Å, and one O atom has moved 1.4 Å away from it.", "HSE06 often makes so wide a gap too narrow, by a few tenths of an eV or, in the widest, by over 2 eV, so levels may lie further from one edge or both than is given, and one just inside the true gap may be missed."]}, "run_times": {"this_property": ["Our DFT code, r²SCAN single point (22 atoms, 45 k-points): 8 s on 4 vCPUs (AMD EPYC).", "Our DFT code, HSE06 single point (22 atoms, 30 k-points): 32 s on 16 vCPUs (AMD EPYC).", "Our DFT code, r²SCAN single point with band energies (22 atoms, 108 k-points, bands at 4 k-points): 6 s on 16 vCPUs (AMD EPYC).", "Our DFT code, r²SCAN DFPT Γ-point phonons, permittivity and Born charges with their ground state (22 atoms, 45 k-points, further k-points of its own for the field's response): 4 s on one H100 GPU.", "pydefect, finite-size charge corrections, 13 runs: 2 to 5 s each on 4 vCPUs (AMD EPYC), summing to 33 s.", "Its runs, timed or not, include those on the perfect crystal, and the semilocal search for the defect's structures."]}}